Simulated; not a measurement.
{"material": "amorphous Dy₀.₈Al₀.₂O₁.₅ on GaN", "family": "amorphous insulators on GaN and silicon carbide", "design": {"channel": "GaN", "host": "Dy", "guest": "Al", "share": 0.2, "nitrogen": 0}, "what": "one cell of amorphous Dy₀.₈Al₀.₂O₁.₅", "formula": "Al8Dy32O60", "method": "Quenched from the melt with the learned potential PET-MAD, which also gave the vibrations, and relaxed with its cell in r²SCAN (our DFT code). The gap with vibrations is from one snapshot, so its difference from the gap at rest is noisy. A gap is at Γ. It passes over one filled level for every 20 anions, and up to as many empty ones that are spread over fewer than ten atoms. The optical permittivity is from r²SCAN in VASP.", "check_against_measurements": {"summary": "Barriers for holes were compared with 18 photoemission values from three groups, mostly of simple oxides on GaN. A change of insulator within one group's values was 0.63 eV off, against 1.03 eV for predicting no change, but among the metal oxides alone it was hardly better than predicting no change. Barriers for electrons failed the same check (1.6 eV off, no better than no change), and oxynitrides, the interface's own dipole and the other properties are unchecked.", "properties": {"barrier for holes": {"bar": "missed, with an error in a change of 0.63 eV, where 0.5 was allowed and predicting no change gives 1.03", "least_change_taken_as_resolved": "0.65 eV"}}, "failed": {"barrier for electrons": "an error in a change of 1.63 eV, against a bar of 0.50 and 1.60 for predicting no change"}}, "known_limit": "Against 12 measured cases on GaN and SiC, ten of this method's conduction edges were within about 0.8 eV, as often high as low. MgO's was about 3 eV too low, and that of an oxide of Al and Ti 1.5 eV too high. So a change in the barrier for electrons between insulators was no better than predicting none. Where our DFT code holds a lanthanide's 4f shell in the core, it uses pslibrary's PAW files with an added f projector. That projector was set by agreement with VASP, so a repeat in VASP isn't wholly independent.", "caveats": ["The learned potential treated Dy as Y. DFT has Dy with its 4f shell in the core, so the edges leave out any 4f levels.", "By our own rule, a cell is partly crystallised if its cations' strongest Bragg peak is over half a perfect crystal's. Glassy ones have 0.15 to 0.4 of it, and some lie between.", "The hybrid's gaps of these glasses can miss those of real films by about 2 eV either way. Silica's is 9.9 eV against a measured 8.9 (Afanas'ev and Stesmans, 2000), and MgO's barriers on GaN are 2.3 eV for holes and 0.1 for electrons, against a measured 1.2 and 2.8 (Supardan and colleagues, 2019)."], "quench_ps": 13.8, "partly_crystallised": false, "density_g_cm3": 7.466, "optical_permittivity_zz": 3.621, "gap_ev": {"r2scan": 3.779, "hse06": 4.783, "dielectric_dependent_pbe0": 5.751, "dielectric_dependent_pbe0_with_vibrations": 5.414}, "cations": {"Al": {"anions_around": 4.125, "median_bond_angstrom": 1.768}, "Dy": {"anions_around": 6.5, "median_bond_angstrom": 2.294}}, "largest_force_left_ev_angstrom": 0.216, "structure_from_learned_potential": {"lattice_angstrom": [[11.283, 0.0, 0.0], [0.0, 11.283, 0.0], [0.0, 0.0, 11.283]], "sites_fractional": [["Al", 0.6818, 0.3053, 0.2162], ["O", 0.7548, 0.5634, 0.4943], ["O", 0.6389, 0.03, 0.0021], ["Dy", 0.494, 0.2396, 0.6308], ["Dy", 0.9984, 0.363, 0.2595], ["Dy", 0.7362, 0.8629, 0.0685], ["Dy", 0.1367, 0.4399, 0.0005], ["Dy", 0.7302, 0.7713, 0.435], ["O", 0.3375, 0.8476, 0.4562], ["O", 0.7329, 0.606, 0.7552], ["O", 0.8189, 0.945, 0.5016], ["Dy", 0.7835, 0.1085, 0.6793], ["O", 0.318, 0.2302, 0.0797], ["Dy", 0.4653, 0.7909, 0.2899], ["O", 0.6477, 0.7816, 0.8965], ["Dy", 0.9828, 0.322, 0.7684], ["Dy", 0.2665, 0.8911, 0.0647], ["O", 0.7063, 0.3587, 0.3585], ["Al", 0.7097, 0.6402, 0.9086], ["Dy", 0.2681, 0.741, 0.7997], ["O", 0.3866, 0.0319, 0.978], ["O", 0.5964, 0.9171, 0.3888], ["Dy", 0.0059, 0.9964, 0.8777], ["O", 0.9081, 0.2235, 0.5823], ["Dy", 0.557, 0.4918, 0.3903], ["Al", 0.3141, 0.2463, 0.4457], ["O", 0.1432, 0.8498, 0.9061], ["O", 0.3033, 0.6153, 0.605], ["Dy", 0.7893, 0.1622, 0.0162], ["Al", 0.1966, 0.1822, 0.1634], ["Al", 0.2428, 0.7432, 0.5271], ["O", 0.6501, 0.9841, 0.7345], ["Dy", 0.7382, 0.0565, 0.3687], ["O", 0.6981, 0.15, 0.2003], ["Al", 0.0138, 0.1868, 0.4709], ["Dy", 0.5881, 0.4383, 0.8003], ["O", 0.3185, 0.4942, 0.0288], ["Dy", 0.4646, 0.6324, 0.038], ["O", 0.939, 0.4238, 0.9239], ["O", 0.9239, 0.9676, 0.7094], ["Dy", 0.9814, 0.959, 0.2204], ["O", 0.5397, 0.6746, 0.4323], ["O", 0.4309, 0.326, 0.8021], ["O", 0.066, 0.3345, 0.4396], ["O", 0.0885, 0.8755, 0.362], ["Dy", 0.5087, 0.9303, 0.8645], ["Dy", 0.7624, 0.363, 0.5468], ["O", 0.2969, 0.7435, 0.1894], ["O", 0.6834, 0.2851, 0.7178], ["O", 0.8047, 0.8838, 0.2579], ["O", 0.4769, 0.5544, 0.2243], ["O", 0.9392, 0.1449, 0.3371], ["Dy", 0.131, 0.6767, 0.2515], ["O", 0.62, 0.5281, 0.9651], ["O", 0.1792, 0.4748, 0.2707], ["Dy", 0.3112, 0.1862, 0.8807], ["Dy", 0.2069, 0.4722, 0.4603], ["O", 0.1592, 0.0331, 0.1638], ["O", 0.8872, 0.1697, 0.8462], ["O", 0.1666, 0.0863, 0.8], ["O", 0.8919, 0.732, 0.6032], ["O", 0.3938, 0.9747, 0.2246], ["O", 0.0837, 0.278, 0.1185], ["O", 0.2445, 0.2007, 0.3127], ["O", 0.4411, 0.5808, 0.7987], ["O", 0.6404, 0.1396, 0.5284], ["Dy", 0.5329, 0.9573, 0.5677], ["O", 0.9049, 0.4576, 0.6523], ["Dy", 0.3645, 0.4003, 0.1911], ["Al", 0.8682, 0.4836, 0.0479], ["O", 0.1531, 0.5915, 0.8593], ["Dy", 0.7771, 0.8329, 0.7387], ["O", 0.8249, 0.6301, 0.0116], ["Dy", 0.4936, 0.1072, 0.1258], ["O", 0.4147, 0.8447, 0.6974], ["O", 0.5545, 0.4479, 0.5946], ["O", 0.3746, 0.1106, 0.4973], ["Dy", 0.249, 0.9957, 0.3553], ["O", 0.1698, 0.336, 0.8402], ["O", 0.8033, 0.3608, 0.1265], ["Dy", 0.0111, 0.7081, 0.9611], ["O", 0.1161, 0.0733, 0.5155], ["O", 0.0496, 0.7962, 0.1246], ["O", 0.5353, 0.3052, 0.168], ["O", 0.9974, 0.5266, 0.1326], ["Dy", 0.2562, 0.015, 0.6505], ["O", 0.1707, 0.8316, 0.6365], ["O", 0.5791, 0.7748, 0.1358], ["Al", 0.8337, 0.5919, 0.628], ["O", 0.1457, 0.6549, 0.4428], ["O", 0.3888, 0.3774, 0.3934], ["Dy", 0.507, 0.6623, 0.6297], ["O", 0.9009, 0.0233, 0.0528], ["O", 0.8831, 0.8337, 0.906], ["O", 0.4203, 0.0891, 0.7337], ["Dy", 0.2959, 0.4594, 0.751], ["O", 0.3835, 0.788, 0.946], ["O", 0.2851, 0.3246, 0.586], ["Dy", 0.9995, 0.8883, 0.5436], ["O", 0.641, 0.7936, 0.6025]]}, "structure_after_r2scan": {"lattice_angstrom": [[10.886, 0.104, 0.602], [0.104, 11.269, -0.173], [0.602, -0.173, 11.597]], "sites_fractional": [["Al", 0.6683, 0.3297, 0.2134], ["O", 0.786, 0.5469, 0.5192], ["O", 0.6092, 0.0056, 0.0058], ["Dy", 0.5038, 0.2136, 0.6179], ["Dy", 0.9447, 0.4206, 0.2517], ["Dy", 0.7187, 0.8676, 0.0623], ["Dy", 0.1437, 0.4433, 0.9885], ["Dy", 0.748, 0.7174, 0.428], ["O", 0.3775, 0.8619, 0.4896], ["O", 0.7061, 0.565, 0.7546], ["O", 0.9338, 0.7808, 0.3929], ["Dy", 0.784, 0.1082, 0.695], ["O", 0.2592, 0.2902, 0.0356], ["Dy", 0.4842, 0.7947, 0.3139], ["O", 0.6406, 0.7669, 0.9031], ["Dy", 0.0176, 0.2923, 0.7419], ["Dy", 0.235, 0.904, 0.063], ["O", 0.6948, 0.3716, 0.3564], ["Al", 0.6903, 0.6207, 0.9024], ["Dy", 0.2839, 0.7305, 0.8069], ["O", 0.3617, 0.0495, 0.9877], ["O", 0.6413, 0.8791, 0.401], ["Dy", 0.0231, 0.9905, 0.8426], ["O", 0.9224, 0.2038, 0.5884], ["Dy", 0.4932, 0.4751, 0.391], ["Al", 0.2598, 0.2699, 0.4774], ["O", 0.1455, 0.8525, 0.9069], ["O", 0.3257, 0.6237, 0.6216], ["Dy", 0.8966, 0.2084, 0.0312], ["Al", 0.1671, 0.176, 0.1185], ["Al", 0.2793, 0.7461, 0.546], ["O", 0.6543, 0.9706, 0.7443], ["Dy", 0.699, 0.0523, 0.3312], ["O", 0.6985, 0.1811, 0.1688], ["Al", 0.9914, 0.1863, 0.4439], ["Dy", 0.5712, 0.41, 0.821], ["O", 0.2729, 0.5463, 0.0924], ["Dy", 0.4545, 0.6412, 0.0684], ["O", 0.9399, 0.3706, 0.9286], ["O", 0.9206, 0.9498, 0.6845], ["Dy", 0.9874, 0.9298, 0.2791], ["O", 0.5533, 0.6476, 0.4416], ["O", 0.4219, 0.2974, 0.7876], ["O", 0.965, 0.3425, 0.417], ["O", 0.1318, 0.9467, 0.4425], ["Dy", 0.499, 0.926, 0.8752], ["Dy", 0.784, 0.3524, 0.5277], ["O", 0.3108, 0.8409, 0.2286], ["O", 0.6821, 0.2875, 0.6956], ["O", 0.816, 0.9406, 0.2012], ["O", 0.3946, 0.6039, 0.2697], ["O", 0.8974, 0.0955, 0.3684], ["Dy", 0.1952, 0.673, 0.2575], ["O", 0.5999, 0.5169, 0.9784], ["O", 0.1144, 0.4971, 0.2979], ["Dy", 0.2792, 0.1751, 0.8639], ["Dy", 0.1006, 0.4863, 0.4869], ["O", 0.1414, 0.0364, 0.1942], ["O", 0.8859, 0.1483, 0.8504], ["O", 0.1434, 0.1148, 0.7374], ["O", 0.926, 0.6953, 0.6714], ["O", 0.4967, 0.0171, 0.2663], ["O", 0.0342, 0.2791, 0.1534], ["O", 0.3011, 0.1916, 0.2147], ["O", 0.4406, 0.5542, 0.8036], ["O", 0.6525, 0.1, 0.5312], ["Dy", 0.5554, 0.9218, 0.585], ["O", 0.9406, 0.4424, 0.644], ["Dy", 0.3075, 0.3918, 0.2063], ["Al", 0.8656, 0.4836, 0.0184], ["O", 0.1533, 0.595, 0.8707], ["Dy", 0.7867, 0.8229, 0.7605], ["O", 0.8342, 0.6144, 0.9509], ["Dy", 0.4971, 0.1289, 0.1228], ["O", 0.4596, 0.8019, 0.7185], ["O", 0.4931, 0.4172, 0.5796], ["O", 0.3691, 0.1586, 0.495], ["Dy", 0.2813, 0.031, 0.3238], ["O", 0.1788, 0.3435, 0.8259], ["O", 0.7893, 0.3959, 0.1252], ["Dy", 0.0146, 0.7162, 0.9815], ["O", 0.1509, 0.1729, 0.4351], ["O", 0.0818, 0.7859, 0.1436], ["O", 0.5106, 0.3578, 0.2072], ["O", 0.9841, 0.5414, 0.0953], ["Dy", 0.2475, 0.0182, 0.5973], ["O", 0.1891, 0.835, 0.6567], ["O", 0.5952, 0.7418, 0.1535], ["Al", 0.8457, 0.5679, 0.6552], ["O", 0.169, 0.6788, 0.4619], ["O", 0.3029, 0.3954, 0.3994], ["Dy", 0.5398, 0.6326, 0.6406], ["O", 0.0909, 0.1141, 0.9896], ["O", 0.8852, 0.86, 0.9261], ["O", 0.4068, 0.0553, 0.7067], ["Dy", 0.3065, 0.4485, 0.7151], ["O", 0.3776, 0.7835, 0.9663], ["O", 0.1827, 0.3541, 0.5962], ["Dy", 0.0214, 0.8238, 0.5489], ["O", 0.6907, 0.7702, 0.6028]]}, "run_times": ["r²SCAN and HSE06 on the channel's crystal in our DFT code (4 atoms): 11 s on 16 vCPUs (Intel Xeon).", "melt, quench and vibrations of the glass with PET-MAD, 6 runs (100 atoms): 2,158 to 2,478 s each on 4 vCPUs (AMD EPYC).", "r²SCAN relaxation of the glass in our DFT code, 6 runs (100 atoms): 211 to 619 s each on 16 vCPUs (AMD EPYC).", "levels of the glass in our DFT code, once with HSE06 and twice with dielectric-dependent PBE0, 6 runs (100 atoms): 226 to 355 s each on 16 vCPUs (AMD EPYC, Intel Xeon).", "melt and quench of the insulator on the channel with PET-MAD, 10 runs (287 atoms): 733 to 1,609 s each on 16 vCPUs (AMD EPYC, Intel Xeon).", "r²SCAN relaxation of the stack in our DFT code, 10 runs (377 atoms): 298 to 731 s each on 16 vCPUs (AMD EPYC, Intel Xeon)."]}